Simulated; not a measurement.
{"formula": "Ba4BiTe3", "space_group": "Pm-3m", "property": "optical response and colour of a metal", "method": {"name": "r²SCAN+rVV10", "program": "dft", "known_error": "In our tests on 21 metals, its reflectance near 633 nm missed the measured one by 4 percentage points in the median, but by 19 to 28 in copper, TiN and AuAl₂, and in an earlier test by 38 in VN."}, "notes": ["The spectrum is that of independent particles, without local fields or spin–orbit coupling. The free electrons' damping isn't calculated, but taken as 0.1 eV. The transitions between bands are smeared by 0.1 eV, and their lifetimes, which would smooth peaks and dips, are left out.", "A reflectance is a flat surface's at normal incidence, and the colour is that of its mirror reflection in daylight. They and ε are means over polarisations. The film is free-standing and has that mean ε, and the sunlight is AM1.5G. The sphere is far smaller than the wavelength, and a value for a range is a mean over photon energy.", "These are the figures of the magnetic order that is given, and can change much with that order. The plasma energy and colour can be far off if the moments are false.", "The lowest plasmon is taken as the first energy at which ε₁ rises through zero with an ε₂ under 2, or under 5 if that zero is sharp. The strongest peak of energy loss can lie far higher.", "The remaining notes are on the crystal's structure and ground state.", "r²SCAN+rVV10 can give a metal moments that are too large, or that the real one lacks, and can choose the wrong order."], "structure": {"cell": {"a": 7.045}, "sites": [["Ba", "1a", 0, 0, 0], ["Ba", "3c", 0, 0.5, 0.5], ["Bi", "1b", 0.5, 0.5, 0.5], ["Te", "3d", 0.5, 0, 0]], "relaxed_in": "r²SCAN+rVV10", "starting_structure": "a calculated one from the Alexandria database"}, "values": {"unscreened_plasma_energy_of_free_electrons_eV": 1.76, "lowest_plasmon_eV": 0.79, "interband_onset_eV": null, "width_of_clear_window_above_plasmon_eV": 0.25, "reflectance_percent": {"450 nm": 23, "550 nm": 20, "633 nm": 19, "650 nm": 19}, "permittivity_at_633_nm": {"ε1": 6.2, "ε2": 1.6}, "interband_ε2": {"0.5 eV": 2.3, "0.75 eV": 0.34, "1 eV": 0.83, "1.25 eV": 1.1, "1.5 eV": 0.66, "2 eV": 1.6, "3 eV": 3.6, "5 eV": 7.2}, "colour_CIELAB": {"L*": 52, "a*": -1, "b*": -5, "C*": 5}, "sunlight_absorbed_by_an_opaque_piece_percent": 80, "daylight_through_a_10_nm_film_percent": 77, "absorption_of_a_small_sphere_in_water_um2_per_um3": {"400 to 700 nm": 5.6, "700 to 1350 nm": 2.4}, "mean_interband_ε2_from_800_to_2500_nm": 0.84}, "ground_state": {"method": "r²SCAN+rVV10", "program": "dft", "energy_above_hull_meV_per_atom": 94, "magnetic_order": "ferromagnetic"}, "notes_on_the_results": {"notes": ["With the transitions between bands, the lowest plasmon lies at 0.79 eV, where the mean ε₁ rises through zero and ε₂, with the free electrons' part, is 0.92.", "Up to 8 eV, the mean ε₂ of the transitions between bands has local peaks of 1.1 at 1.2 eV and 8.5 at 5.5 eV. It is already over 1 at 0.3 eV, the lowest energy that is looked at, so no onset is given. But it falls under 1 higher up. Counting only energies below 5 eV, it stays there longest from 1.33 eV, and that stretch ends at 1.76 eV. It stays under 1 from the plasmon up to 1.04 eV, which is a clear window of 0.25 eV.", "Between 0.5 and 5 eV, a small sphere of it in water absorbs with its most prominent peak at 0.66 eV, where its cross-section for each volume is 40 μm² per μm³ and ε is −3.2 + 1.7i. The sphere's plasmon needs ε₁ near −3.5 and a small ε₂.", "The remaining notes are on the crystal's structure and ground state.", "Spin–orbit coupling takes the ground state's largest spin moment from 0.44 to 0.16 μB."]}, "run_times": {"this_property": ["r²SCAN+rVV10 single point with independent-particle optics (8 atoms, 256 k-points, 163 bands, k·p interpolation between the k-points, spin-polarised): 3.6 min on 4 vCPUs (Intel Xeon)."]}}